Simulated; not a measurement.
{"formula": "Zn2Sn2AsP3", "space_group": "C2", "property": "large polarons", "method": {"name": "r²SCAN, by Fröhlich's model and Feynman's solution of it, from the band masses, the Born charges and the vibrations at Γ", "program": "dft", "known_error": "In our tests on six simple semiconductors and halides, the electrons' coupling lay within 20% of the value that follows from measurements in five (listed by Devreese, arXiv:cond-mat/0004497) and was half of it in CuCl (whose measured phonon we took from memory), and holes, edges of d or f bands and compounds of Pb, Bi or Po weren't tested."}, "notes": ["Spin–orbit coupling is left out. Where an edge is made of the levels of Sn or As, other than s levels, it can change that carrier's mass severalfold, and the other values change with the mass.", "Masses are in electron masses, at the polar phonons' energy from each band edge, and α is the Fröhlich coupling. The model leaves out short-range forces, which can trap a carrier whatever its α."], "caution": "Some of these results are doubtful; see the notes after them.", "values": {"electron_frohlich_coupling": 0.08, "electron_polaron_binding_meV": 3.1, "electron_polaron_mass_m_e": 0.085, "hole_frohlich_coupling": 0.187, "hole_polaron_binding_meV": 7.2, "hole_polaron_mass_m_e": 0.4, "mean_longitudinal_polar_phonon_meV": 39}, "structure": {"cell": {"a": 12.781, "b": 5.695, "c": 5.71, "beta": 116.55}, "sites": [["Zn", "4c", 0.1293, 0, 0.8695], ["Sn", "4c", 0.1256, 0.512, 0.379], ["As", "2a", 0, 0.229, 0], ["P", "2b", 0, 0.7797, 0.5], ["P", "4c", 0.2501, 0.2582, 0.7693]], "relaxed_in": "r²SCAN", "starting_structure": "a calculated one from the Open Quantum Materials Database"}, "ground_state": {"method": "r²SCAN", "program": "dft", "energy_above_hull_meV_per_atom": 3, "magnetic_order": "none"}, "notes_on_the_results": {"notes": ["ε∞ is 11.18 and ε₀ is 13.4, and 1/ε∞ − 1/ε₀, as a mean over directions, is 0.0150. The longitudinal polar modes that screen most lie between 28 and 43 meV.", "Electrons, at Γ: the conductivity mass is 0.084, and α uses ⟨√m⟩² = 0.080. Summed over the polar modes, α is 0.08, and with a mean phonon of 39 meV the length √(ħ/2mω) is 35.0 Å. The polaron is bound by 3.1 meV, and its mass is 0.085.", "Holes, at Γ: the conductivity mass is 0.38, and α uses ⟨√m⟩² = 0.43, over 2 bands. Summed over the polar modes, α is 0.19, and with a mean phonon of 39 meV the length √(ħ/2mω) is 15.1 Å. The polaron is bound by 7.2 meV, and its mass is 0.40. With the band's anisotropy, the coupling adds to the polaron's mass, to first order, as α = 0.21 would in a round band. By direction and band, the masses run from about 0.11 to 2.1 or more, so one mass stands for them only roughly.", "Each band within 0.12 eV of an edge is calculated out to 0.4 Å⁻¹ from it, and interpolated smoothly between the calculated directions. The conductivity mass is from the carriers' mean squared speed in those bands, by Boltzmann's weights. Their kT is set to two fifths of the phonons' energy, so that a parabolic band's current would be carried at that energy.", "For the coupling and the range of masses, a band is taken as a parabola in each direction, which understates α and the polaron's mass where it flattens further out. Where it doesn't reach the phonons' energy, the parabola is fitted where it comes nearest to that, and is rough. In the coupling, a split-off band counts by its Boltzmann factor at 300 K, or is left out if it's over 0.04 eV away and flat in some direction. A polaron's mass is the conductivity mass times the factor that Feynman's whole solution gives for the ellipsoid that best fits its band.", "With so narrow a calculated gap, ε∞ and a light band's mass can be far off, and the polarons' values with them.", "The remaining notes are on the crystal's structure and ground state.", "At its size, the gap in r²SCAN is typically 20 to 40% too narrow, by our tests, and can be under half the real one."]}, "run_times": {"this_property": ["r²SCAN DFPT Γ-point phonons, permittivity and Born charges with their ground state (8 atoms, 128 k-points, 9×9×9 k-mesh for the density and further k-points of its own for the field's response): 2.2 min on 16 vCPUs (AMD EPYC).", "r²SCAN single point with band energies (8 atoms, 128 k-points, bands at 105 k-points): 21 s on 4 vCPUs (AMD EPYC).", "Together these used 36 vCPU-minutes."]}}